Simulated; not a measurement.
{"formula": "ScCo2BC", "space_group": "Cmcm", "property": "electric field gradients and quadrupole couplings", "method": {"name": "r²SCAN", "program": "dft", "known_error": "In our tests on 74 crystals, 83 quadrupole couplings of various elements lay typically 10% from the measured ones, and within 25% four times in five, though small ones can be far off."}, "notes": ["The gradients are for atoms at rest. Vzz is the tensor's principal value of largest size. A coupling is the size of eQVzz/h, for the isotope's tabulated quadrupole moment Q (Stone, IAEA, INDC(NDS)-0833, 2021).", "The remaining notes are on the crystal's structure and ground state.", "r²SCAN puts the magnetic metals Cr, Fe and Co too low in energy beside many of their compounds, so one that has been made can seem unstable, most of all where that element is among its competing phases."], "caution": "Some of these results are doubtful; see the notes after them.", "values": {"sites": {"Sc": {"Vzz_1e21_V_per_m2": 2.11, "asymmetry": 0.2, "isotope": "45Sc", "quadrupole_coupling_size_MHz": 11.2, "highest_NQR_line_MHz": 2.39}, "Co": {"Vzz_1e21_V_per_m2": 5.3, "asymmetry": 0.71, "isotope": "59Co", "quadrupole_coupling_size_MHz": 53.8, "highest_NQR_line_MHz": 10.9}, "B": {"Vzz_1e21_V_per_m2": 0.71, "asymmetry": 0.06, "Vzz_axis": "along b", "isotope": "11B", "quadrupole_coupling_size_MHz": 0.694, "highest_NQR_line_MHz": 0.347}, "C": {"Vzz_1e21_V_per_m2": -1.95, "asymmetry": 0.69}}}, "structure": {"cell": {"a": 3.318, "b": 9.854, "c": 6.285}, "sites": [["Sc", "4c", 0, 0.4507, 0.25], ["Co", "8f", 0, 0.1711, 0.0605], ["B", "4c", 0, 0.7327, 0.25], ["C", "4a", 0, 0, 0]], "relaxed_in": "r²SCAN", "starting_structure": "a calculated one from the Alexandria database"}, "ground_state": {"method": "r²SCAN", "program": "dft", "energy_above_hull_meV_per_atom": 69, "magnetic_order": "none"}, "notes_on_the_results": {"notes": ["By Löwdin's projections, B's p orbital along the axis of Vzz holds 0.87 electrons, and the two across it 0.96 each on average. These counts move charge from anions to cations, so they compare only between sites with like neighbours, and to about 0.03 electron. In our tests an imbalance of under 0.2 electron followed the gradient poorly.", "At Sc, Co and C, a coarser mesh of k-points may change the gradient by up to a quarter, or by 0.04 × 10²¹ V/m² where it is small."]}, "run_times": {"this_property": ["r²SCAN single point with electric field gradients, 2 runs (10 atoms): 11 s (1,800 k-points) and 21 s (3,888 k-points) on 16 vCPUs (AMD EPYC).", "r²SCAN single point (10 atoms, 864 k-points): 45 s on 4 vCPUs (Intel Xeon).", "Together these used 12 vCPU-minutes."]}}